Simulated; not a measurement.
{"material": "amorphous Hf₂Y₂O₇ on InGaAs₂", "family": "amorphous insulators on silicon, germanium and other cubic channels", "design": {"channel": "InGaAs2", "host": "Hf", "guest": "Y", "share": 0.5, "nitrogen": 0}, "what": "one cell of amorphous Hf₂Y₂O₇", "formula": "Hf18Y18O63", "method": "Quenched from the melt with the learned potential PET-MAD, which also gave the vibrations, and relaxed with its cell in r²SCAN (our DFT code). The gap with vibrations is from one snapshot, so its difference from the gap at rest is noisy. A gap is at Γ. It passes over one filled level for every 20 anions, and up to as many empty ones that are spread over fewer than ten atoms. The optical permittivity is from r²SCAN in VASP.", "check_against_measurements": {"summary": "This method failed its check, against internal photoemission from one group on 12 channels and photoemission from seven groups on silicon. Between channels, a change in the insulator's conduction edge over the channel's valence edge was 0.68 eV off (root mean square), where 0.5 was allowed and predicting no change gives 0.70. A change of insulator was 0.69 eV off for electrons, against 0.64, and 0.87 for holes, against 0.92. Without silica, both were about twice as far off as predicting no change. Against internal photoemission, the conduction edges of insulators other than silica lay 0.5 eV too low on silicon, on average, and 0.5 eV too high on germanium. Barriers for holes were 0.7 eV too high on average, and Al₂O₃'s and HfO₂'s on silicon 0.9 to 2.3 eV too high. Nine of the alloy channels weren't compared, SiGe among them. The channel's gap, which the barrier for electrons subtracts, is unchecked, as are the density, the permittivity and the bonds.", "properties": {}}, "caveats": ["By our own rule, a cell is partly crystallised if its cations' strongest Bragg peak is over half a perfect crystal's. Glassy ones have 0.15 to 0.4 of it, and some lie between.", "The hybrid's gaps of these glasses can miss those of real films by about 2 eV either way. Silica's is 9.9 eV against a measured 8.9 (Afanas'ev and Stesmans, 2000)."], "quench_ps": 13.8, "partly_crystallised": false, "density_g_cm3": 6.857, "optical_permittivity_zz": 3.782, "gap_ev": {"r2scan": 4.388, "hse06": 5.415, "dielectric_dependent_pbe0": 6.292, "dielectric_dependent_pbe0_with_vibrations": 5.993}, "cations": {"Hf": {"anions_around": 5.889, "median_bond_angstrom": 2.092}, "Y": {"anions_around": 6.722, "median_bond_angstrom": 2.315}}, "largest_force_left_ev_angstrom": 0.045, "structure_from_learned_potential": {"lattice_angstrom": [[11.266, 0.0, 0.0], [0.0, 11.266, 0.0], [0.0, 0.0, 11.266]], "sites_fractional": [["Hf", 0.8827, 0.7945, 0.1032], ["Hf", 0.3867, 0.6517, 0.7908], ["Hf", 0.6348, 0.3268, 0.4241], ["Y", 0.403, 0.8917, 0.5097], ["Y", 0.1952, 0.1338, 0.7274], ["O", 0.1016, 0.0164, 0.2157], ["O", 0.8476, 0.6716, 0.4087], ["Hf", 0.9654, 0.6009, 0.2965], ["O", 0.2341, 0.027, 0.9507], ["O", 0.2617, 0.6223, 0.668], ["O", 0.2066, 0.353, 0.7299], ["O", 0.0904, 0.8165, 0.805], ["O", 0.2401, 0.656, 0.9004], ["Hf", 0.0976, 0.3465, 0.547], ["O", 0.7659, 0.1241, 0.7096], ["O", 0.5178, 0.0314, 0.1137], ["O", 0.2223, 0.7957, 0.0977], ["O", 0.5508, 0.7091, 0.8767], ["Y", 0.2175, 0.3051, 0.0633], ["O", 0.4485, 0.5117, 0.5375], ["Y", 0.4176, 0.0998, 0.9473], ["O", 0.9891, 0.9066, 0.011], ["Hf", 0.2155, 0.8513, 0.9322], ["O", 0.3232, 0.9894, 0.3479], ["Y", 0.3666, 0.3576, 0.6259], ["O", 0.5357, 0.4898, 0.0887], ["Y", 0.9002, 0.9162, 0.8282], ["Y", 0.027, 0.0994, 0.0518], ["O", 0.9751, 0.8121, 0.2662], ["O", 0.3744, 0.8457, 0.8472], ["O", 0.9881, 0.6471, 0.1153], ["O", 0.708, 0.7076, 0.1847], ["O", 0.093, 0.2489, 0.1912], ["O", 0.8829, 0.1349, 0.2008], ["O", 0.1452, 0.6286, 0.293], ["Y", 0.1836, 0.8441, 0.283], ["Y", 0.2964, 0.5943, 0.4229], ["O", 0.5719, 0.0328, 0.8612], ["O", 0.8423, 0.7296, 0.943], ["O", 0.4284, 0.2901, 0.0123], ["Y", 0.882, 0.5634, 0.5627], ["O", 0.831, 0.9743, 0.4399], ["O", 0.9876, 0.5542, 0.8504], ["O", 0.3074, 0.4384, 0.177], ["Hf", 0.7144, 0.6661, 0.8412], ["Hf", 0.4586, 0.3481, 0.1868], ["Y", 0.5656, 0.1444, 0.6839], ["O", 0.8963, 0.3352, 0.9053], ["Hf", 0.103, 0.6411, 0.7479], ["O", 0.2303, 0.2073, 0.5476], ["O", 0.6266, 0.3036, 0.7893], ["Hf", 0.7737, 0.2216, 0.8613], ["O", 0.113, 0.2191, 0.9125], ["O", 0.4507, 0.4857, 0.8106], ["O", 0.2546, 0.9591, 0.6335], ["O", 0.5814, 0.6919, 0.4022], ["O", 0.7117, 0.5078, 0.9237], ["Y", 0.1919, 0.1433, 0.3506], ["Y", 0.9278, 0.3042, 0.2954], ["Y", 0.8922, 0.1222, 0.5648], ["O", 0.3864, 0.1787, 0.7646], ["O", 0.7917, 0.9278, 0.1935], ["O", 0.0344, 0.4804, 0.6562], ["O", 0.7255, 0.845, 0.7794], ["O", 0.0165, 0.7177, 0.6099], ["Hf", 0.5627, 0.4018, 0.926], ["Y", 0.8938, 0.5055, 0.0135], ["Hf", 0.939, 0.9875, 0.3025], ["O", 0.8794, 0.4676, 0.2066], ["O", 0.5577, 0.9486, 0.3741], ["O", 0.076, 0.9641, 0.4325], ["O", 0.9884, 0.4606, 0.4212], ["O", 0.5508, 0.4489, 0.3112], ["O", 0.7288, 0.6243, 0.6724], ["O", 0.0027, 0.9934, 0.6754], ["O", 0.7868, 0.2454, 0.4312], ["O", 0.1149, 0.4475, 0.9988], ["O", 0.5836, 0.2166, 0.2692], ["Hf", 0.5893, 0.6051, 0.5525], ["Hf", 0.1089, 0.8769, 0.5822], ["Hf", 0.5493, 0.8766, 0.7809], ["Y", 0.7172, 0.8287, 0.3558], ["O", 0.839, 0.0774, 0.9513], ["O", 0.7024, 0.47, 0.5061], ["O", 0.2391, 0.4247, 0.48], ["O", 0.2434, 0.7808, 0.4665], ["O", 0.3949, 0.6617, 0.2468], ["O", 0.3483, 0.205, 0.2353], ["Hf", 0.4718, 0.0666, 0.2755], ["Hf", 0.5593, 0.6109, 0.2264], ["O", 0.6732, 0.2579, 0.0093], ["Hf", 0.0542, 0.3735, 0.8226], ["O", 0.5306, 0.9652, 0.631], ["Y", 0.7107, 0.0976, 0.1119], ["Y", 0.2101, 0.5984, 0.1033], ["O", 0.0254, 0.2138, 0.4361], ["O", 0.4878, 0.7332, 0.6498], ["O", 0.0059, 0.2477, 0.6834], ["O", 0.5184, 0.2549, 0.5308]]}, "structure_after_r2scan": {"lattice_angstrom": [[11.134, 0.219, -0.098], [0.219, 11.459, 0.001], [-0.098, 0.001, 11.054]], "sites_fractional": [["Hf", 0.9561, 0.7989, 0.0845], ["Hf", 0.3926, 0.6467, 0.7978], ["Hf", 0.6099, 0.348, 0.4484], ["Y", 0.4228, 0.8808, 0.5069], ["Y", 0.2125, 0.1142, 0.7213], ["O", 0.0958, 0.0103, 0.1991], ["O", 0.842, 0.6729, 0.4067], ["Hf", 0.9751, 0.6013, 0.3062], ["O", 0.2467, 0.0192, 0.9281], ["O", 0.267, 0.5955, 0.67], ["O", 0.191, 0.3127, 0.7137], ["O", 0.1055, 0.8174, 0.7698], ["O", 0.2329, 0.6593, 0.8975], ["Hf", 0.1068, 0.342, 0.5409], ["O", 0.7685, 0.1003, 0.7103], ["O", 0.528, 0.0436, 0.1274], ["O", 0.1658, 0.7978, 0.0859], ["O", 0.5671, 0.6879, 0.8635], ["Y", 0.211, 0.3144, 0.0706], ["O", 0.4702, 0.4945, 0.5568], ["Y", 0.4159, 0.1075, 0.9634], ["O", 0.0092, 0.9174, 0.9606], ["Hf", 0.2058, 0.8534, 0.9192], ["O", 0.3293, 0.9886, 0.3417], ["Y", 0.3764, 0.3611, 0.6625], ["O", 0.5351, 0.4881, 0.0951], ["Y", 0.8928, 0.95, 0.7966], ["Y", 0.0212, 0.1119, 0.0449], ["O", 0.99, 0.8017, 0.2697], ["O", 0.381, 0.8254, 0.8629], ["O", 0.0187, 0.6285, 0.121], ["O", 0.6499, 0.7283, 0.1904], ["O", 0.0768, 0.2529, 0.1848], ["O", 0.8691, 0.1305, 0.1969], ["O", 0.1561, 0.6242, 0.3135], ["Y", 0.1992, 0.8384, 0.2837], ["Y", 0.2928, 0.5895, 0.4594], ["O", 0.5704, 0.0194, 0.8846], ["O", 0.8346, 0.7054, 0.0031], ["O", 0.429, 0.2967, 0.0172], ["Y", 0.8834, 0.5671, 0.5743], ["O", 0.83, 0.9783, 0.4301], ["O", 0.9309, 0.6049, 0.8102], ["O", 0.2966, 0.4439, 0.1823], ["Hf", 0.7478, 0.6637, 0.8476], ["Hf", 0.4528, 0.3553, 0.1938], ["Y", 0.5681, 0.1292, 0.6941], ["O", 0.9114, 0.3299, 0.9393], ["Hf", 0.1013, 0.6354, 0.7458], ["O", 0.2179, 0.1866, 0.5324], ["O", 0.6328, 0.304, 0.7775], ["Hf", 0.7944, 0.2388, 0.8366], ["O", 0.1288, 0.2164, 0.9142], ["O", 0.4429, 0.4753, 0.8248], ["O", 0.2711, 0.9493, 0.6324], ["O", 0.5499, 0.7077, 0.4095], ["O", 0.721, 0.499, 0.9176], ["Y", 0.1828, 0.1336, 0.3423], ["Y", 0.9041, 0.3052, 0.2927], ["Y", 0.8786, 0.1315, 0.5496], ["O", 0.3934, 0.1786, 0.7742], ["O", 0.823, 0.9119, 0.1603], ["O", 0.048, 0.4737, 0.6689], ["O", 0.7366, 0.8433, 0.8149], ["O", 0.0397, 0.7055, 0.5872], ["Hf", 0.5762, 0.398, 0.9342], ["Y", 0.9025, 0.5086, 0.0218], ["Hf", 0.9384, 0.9798, 0.2933], ["O", 0.8785, 0.4776, 0.2119], ["O", 0.5674, 0.9601, 0.3835], ["O", 0.085, 0.9595, 0.4214], ["O", 0.993, 0.4612, 0.4286], ["O", 0.5231, 0.4671, 0.3258], ["O", 0.729, 0.657, 0.6635], ["O", 0.0188, 0.0128, 0.6587], ["O", 0.7664, 0.2593, 0.4353], ["O", 0.112, 0.4578, 0.9647], ["O", 0.5567, 0.2393, 0.2994], ["Hf", 0.5908, 0.6132, 0.5559], ["Hf", 0.1232, 0.8727, 0.5786], ["Hf", 0.5523, 0.8637, 0.8006], ["Y", 0.7118, 0.8224, 0.3419], ["O", 0.8527, 0.0909, 0.9312], ["O", 0.7098, 0.4806, 0.5135], ["O", 0.2507, 0.4125, 0.4903], ["O", 0.2562, 0.7814, 0.4708], ["O", 0.3655, 0.6944, 0.2144], ["O", 0.3348, 0.2032, 0.2182], ["Hf", 0.4749, 0.0801, 0.2881], ["Hf", 0.5278, 0.6239, 0.2257], ["O", 0.6796, 0.2526, 0.9986], ["Hf", 0.0504, 0.3562, 0.8227], ["O", 0.5396, 0.9499, 0.6468], ["Y", 0.7158, 0.0747, 0.0741], ["Y", 0.2148, 0.6056, 0.1049], ["O", 0.0131, 0.2186, 0.4332], ["O", 0.4724, 0.7273, 0.6511], ["O", 0.9308, 0.2703, 0.707], ["O", 0.5107, 0.2529, 0.5529]]}, "run_times": ["r²SCAN and HSE06 on the channel's crystal in our DFT code (8 atoms): 279 s on 16 vCPUs (AMD EPYC).", "melt, quench and vibrations of the glass with PET-MAD, 6 runs (99 atoms): 831 to 927 s each on 4 vCPUs (Intel Xeon).", "r²SCAN relaxation of the glass in our DFT code, 6 runs (99 atoms): 112 to 301 s each on 16 vCPUs (AMD EPYC, Intel Xeon).", "levels of the glass in our DFT code, once with HSE06 and twice with dielectric-dependent PBE0, 6 runs (99 atoms): 342 to 863 s each on 16 vCPUs (AMD EPYC, Intel Xeon).", "melt and quench of the insulator on the channel with PET-MAD, 10 runs (232 atoms): 540 to 1,072 s each on 16 vCPUs (AMD EPYC, Intel Xeon).", "r²SCAN relaxation of the stack in our DFT code, 10 runs (232 atoms): 358 to 1,232 s each on 16 vCPUs (AMD EPYC, Intel Xeon)."]}